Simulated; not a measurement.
{"series": "Permittivity and gap: perovskite SrTiO₃ with n times 1 Sc for Ti and 1 Nb for Ti, in the lowest arrangement found, stress-free", "what_changes": "the share", "about": "These values are gathered from the members' own records, and the series may have further members that aren't given here. A pair of members is compared in the methods that have both. The methods disagree on it if two put it in opposite orders, each by more than any stated margin, and it's otherwise too close to tell if one is within that margin. Signs are counted likewise. A percentage is null where the mean size is within the margin. Agreement between methods doesn't show that they're right.", "quantities": [{"quantity": "1000 over the mean static permittivity", "methods_and_checks": [{"for": ["n = 0"], "about": "DFT in VASP at 0 K, in small ordered cells, from structures that the learned potential PET-MAD proposed. Each functional has its own relaxations. A ferroelectric cell's permittivity is that of one frozen domain. So a dopant or strain that makes it more polar can lower it here, and yet raise it at room temperature, by bringing the Curie point nearer. No such permittivity has a check against measurements. Of the checks against measurements that bear on such cells, r²SCAN+rVV10 passed 2 and missed 2, as the members' records say. Undoped SrTiO₃ is slightly ferroelectric here in r²SCAN+rVV10 and PBEsol, but not in the LDA, so a change that undoes this can raise its permittivity. The real crystal isn't polar even when cold, because of its ions' quantum motion, which is left out here."}, {"for": ["n = 1 in 8 formula units, Sr₈Ti₆ScNbO₂₄", "n = 1 in 4 formula units, Sr₄Ti₂ScNbO₁₂"], "about": "DFT in VASP at 0 K, in small ordered cells, from structures that the learned potential PET-MAD proposed. Each functional has its own relaxations. A ferroelectric cell's permittivity is that of one frozen domain. So a dopant or strain that makes it more polar can lower it here, and yet raise it at room temperature, by bringing the Curie point nearer. No such permittivity has a check against measurements. Of the checks against measurements that bear on such cells, r²SCAN+rVV10 passed 2 and missed 3, as the members' records say. It missed the check of changes with doping and alloying. A doped cell is one arrangement in one shape of cell, either of which can decide the sign of a change. Undoped SrTiO₃ is slightly ferroelectric here in r²SCAN+rVV10 and PBEsol, but not in the LDA, so a change that undoes this can raise its permittivity. The real crystal isn't polar even when cold, because of its ions' quantum motion, which is left out here."}], "members": [{"member": "n = 0", "note": "By formal charges, its ions' shifts give a polarisation in µC/cm² of 8.6 in r²SCAN+rVV10, 13.5 in PBEsol and 0 in the LDA. Its own record lists a doubt.", "PBEsol": 3.1}, {"member": "n = 1 in 8 formula units, Sr₈Ti₆ScNbO₂₄", "note": "As the cell repeats, its added Nb and Sc atoms form endless rows of sites under 4 Å apart. By formal charges, its ions' shifts give a polarisation in µC/cm² of 11.4 in r²SCAN+rVV10, 13.6 in PBEsol and 7.6 in the LDA. Its own record lists a doubt.", "r²SCAN+rVV10": 5.4, "PBEsol": 6.2}, {"member": "n = 1 in 4 formula units, Sr₄Ti₂ScNbO₁₂", "note": "As the cell repeats, its added Sc and Nb atoms form endless sheets of sites under 4 Å apart. By formal charges, its ions' shifts give a polarisation in µC/cm² of 7.6 in r²SCAN+rVV10, 9.9 in PBEsol and 3.6 in the LDA. Its own record lists a doubt.", "r²SCAN+rVV10": 7.9, "PBEsol": 9.4, "LDA": 3.4}]}, {"quantity": "the permittivity between fields of ±1 MV/cm along the most polarisable axis", "methods_and_checks": [{"for": ["n = 0"], "about": "DFT in VASP at 0 K, in small ordered cells, from structures that the learned potential PET-MAD proposed. Each functional has its own relaxations. Of the checks against measurements that bear on such cells, r²SCAN+rVV10 passed none and missed 1, as the members' records say."}, {"for": ["n = 1 in 8 formula units, Sr₈Ti₆ScNbO₂₄", "n = 1 in 4 formula units, Sr₄Ti₂ScNbO₁₂"], "about": "DFT in VASP at 0 K, in small ordered cells, from structures that the learned potential PET-MAD proposed. Each functional has its own relaxations. Of the checks against measurements that bear on such cells, r²SCAN+rVV10 passed none and missed 1, as the members' records say. A doped cell is one arrangement in one shape of cell, either of which can decide the sign of a change."}], "members": [{"member": "n = 0", "note": "The field switches it in r²SCAN+rVV10 and PBEsol. Its own record lists a doubt.", "r²SCAN+rVV10": 239.0, "PBEsol": 267.0, "LDA": 195.0}, {"member": "n = 1 in 8 formula units, Sr₈Ti₆ScNbO₂₄", "note": "As the cell repeats, its added Nb and Sc atoms form endless rows of sites under 4 Å apart. The field switches it in r²SCAN+rVV10 and PBEsol. Its own record lists a doubt.", "r²SCAN+rVV10": 186.0, "PBEsol": 204.0, "LDA": 169.0}, {"member": "n = 1 in 4 formula units, Sr₄Ti₂ScNbO₁₂", "note": "As the cell repeats, its added Sc and Nb atoms form endless sheets of sites under 4 Å apart. Its own record lists a doubt.", "r²SCAN+rVV10": 115.0, "PBEsol": 117.0, "LDA": 98.7}], "agreement": {"margin": 5.8, "all methods": {"on_each_member's_sign": {"agree": 3, "disagree": 0}, "on_each_pair's_order": {"agree": 3, "disagree": 0}}, "PBEsol against r²SCAN+rVV10": {"on_each_member's_sign": {"agree": 3, "disagree": 0}, "on_each_pair's_order": {"agree": 3, "disagree": 0}, "mean_difference": 16.0, "mean_absolute_difference_as_percent_of_the_mean_size": 8.9, "mean_absolute_difference_in_changes_between_members_as_percent_of_their_mean_size": 21.0}, "LDA against r²SCAN+rVV10": {"on_each_member's_sign": {"agree": 3, "disagree": 0}, "on_each_pair's_order": {"agree": 3, "disagree": 0}, "mean_difference": -25.8, "mean_absolute_difference_as_percent_of_the_mean_size": 14.3, "mean_absolute_difference_in_changes_between_members_as_percent_of_their_mean_size": 22.3}}}, {"quantity": "the gap, in eV", "methods_and_checks": [{"for": ["n = 0"], "about": "DFT in VASP at 0 K, in small ordered cells, from structures that the learned potential PET-MAD proposed. Each functional has its own relaxations, but for the hybrids and any G₀W₀, which are on the r²SCAN+rVV10 structures. Of the checks against measurements that bear on such cells, HSE06 passed 1 and missed none, as the members' records say."}, {"for": ["n = 1 in 8 formula units, Sr₈Ti₆ScNbO₂₄", "n = 1 in 4 formula units, Sr₄Ti₂ScNbO₁₂"], "about": "DFT in VASP at 0 K, in small ordered cells, from structures that the learned potential PET-MAD proposed. Each functional has its own relaxations, but for the hybrids and any G₀W₀, which are on the r²SCAN+rVV10 structures. Of the checks against measurements that bear on such cells, HSE06 passed 1 and missed none, as the members' records say. A doped cell is one arrangement in one shape of cell, either of which can decide the sign of a change."}], "members": [{"member": "n = 0", "note": "Its own record lists a doubt.", "r²SCAN+rVV10": 2.38, "PBEsol": 2.12, "LDA": 1.98, "HSE06": 3.49, "dielectric-dependent hybrid": 3.42}, {"member": "n = 1 in 8 formula units, Sr₈Ti₆ScNbO₂₄", "note": "As the cell repeats, its added Nb and Sc atoms form endless rows of sites under 4 Å apart. Its own record lists a doubt.", "r²SCAN+rVV10": 2.24, "PBEsol": 1.91, "LDA": 1.79, "HSE06": 3.32, "dielectric-dependent hybrid": 3.37}, {"member": "n = 1 in 4 formula units, Sr₄Ti₂ScNbO₁₂", "note": "As the cell repeats, its added Sc and Nb atoms form endless sheets of sites under 4 Å apart. Its own record lists a doubt.", "r²SCAN+rVV10": 2.65, "PBEsol": 2.35, "LDA": 2.11, "HSE06": 3.78, "dielectric-dependent hybrid": 3.89}], "agreement": {"margin": 0.02, "all methods": {"on_each_member's_sign": {"agree": 3, "disagree": 0}, "on_each_pair's_order": {"agree": 3, "disagree": 0}}, "PBEsol against r²SCAN+rVV10": {"on_each_member's_sign": {"agree": 3, "disagree": 0}, "on_each_pair's_order": {"agree": 3, "disagree": 0}, "mean_difference": -0.297, "mean_absolute_difference_as_percent_of_the_mean_size": 12.2, "mean_absolute_difference_in_changes_between_members_as_percent_of_their_mean_size": 17.1}, "LDA against r²SCAN+rVV10": {"on_each_member's_sign": {"agree": 3, "disagree": 0}, "on_each_pair's_order": {"agree": 3, "disagree": 0}, "mean_difference": -0.463, "mean_absolute_difference_as_percent_of_the_mean_size": 19.1, "mean_absolute_difference_in_changes_between_members_as_percent_of_their_mean_size": 34.1}, "HSE06 against r²SCAN+rVV10": {"on_each_member's_sign": {"agree": 3, "disagree": 0}, "on_each_pair's_order": {"agree": 3, "disagree": 0}, "mean_difference": 1.11, "mean_absolute_difference_as_percent_of_the_mean_size": 45.7, "mean_absolute_difference_in_changes_between_members_as_percent_of_their_mean_size": 12.2}, "dielectric-dependent hybrid against r²SCAN+rVV10": {"on_each_member's_sign": {"agree": 3, "disagree": 0}, "on_each_pair's_order": {"agree": 3, "disagree": 0}, "mean_difference": 1.14, "mean_absolute_difference_as_percent_of_the_mean_size": 46.9, "mean_absolute_difference_in_changes_between_members_as_percent_of_their_mean_size": 48.8}}}]}